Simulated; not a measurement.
{"formula": "MgMnIr4Ga2", "space_group": "P4/mmm", "property": "Mössbauer parameters", "of": {"nucleus": "193Ir"}, "method": {"name": "r²SCAN", "program": "dft", "known_error": "These runs use the DFT code's usual PAW data, as the ground state did."}, "notes": ["The hyperfine field rests on the calculated magnetic order, leaves out its orbital and dipolar parts, which can be as large, and isn't given as a value. It has hardly been tested at this nucleus, and may be several times off.", "Spin–orbit coupling is left out, which can move the gradients at and beside Ir. In our tests it moved some heavy elements' by next to nothing, and Bi's in Bi₂Se₃ by over half.", "The gradients are those of the magnetic state, whose order, uneven filling of the orbitals or slight distortion can give a site a gradient or an asymmetry that the structure's symmetry forbids.", "A range runs over a site's atoms, which the magnetic state makes differ.", "The remaining notes are on the crystal's structure and ground state.", "r²SCAN can give a metal moments that are too large, or that the real one lacks, and can choose the wrong order."], "values": {"sites": {"Ir": {"isomer_shift_mm_per_s": {"from": -0.78, "to": -0.75}, "quadrupole_splitting_mm_per_s": {"from": -0.15, "to": 0.09}, "contact_hyperfine_field_T": null}}}, "structure": {"cell": {"a": 4.285, "c": 6.06}, "sites": [["Mg", "1a", 0, 0, 0], ["Mn", "1d", 0.5, 0.5, 0.5], ["Ir", "4i", 0, 0.5, 0.255], ["Ga", "1b", 0, 0, 0.5], ["Ga", "1c", 0.5, 0.5, 0]], "relaxed_in": "r²SCAN", "starting_structure": "a calculated one from the Open Quantum Materials Database"}, "ground_state": {"method": "r²SCAN", "program": "dft", "energy_above_hull_meV_per_atom": 0, "magnetic_order": "antiferromagnetic"}, "notes_on_the_results": {"notes": ["The parameters are for atoms at rest. Velocities are for the γ ray of 73 keV. The splitting has the sign of eQVzz, for the ground level's tabulated quadrupole moment Q of +751 mb (Stone, IAEA, INDC(NDS)-0833, 2021).", "At Ir, a coarser mesh of k-points changes the quadrupole splitting by 0.05 mm/s.", "So its gradient, in 10²¹ V/m², isn't given as a value: Vzz = −0.97 to +0.55 and η = 0.08 to 0.67.", "At Ir the calculation gives a contact hyperfine field of size 0.0 to 7.5 T.", "By Löwdin's projections in the DFT code, Ir's d orbitals hold 8.23 electrons, and dxy + dx²−y² − (dxz + dyz)/2 − dz² is −0.01, with z along the axis of Vzz. These counts move charge from anions to cations, so they compare only between sites with like neighbours, and to about 0.03 electron. A positive imbalance makes Vzz more positive, but uneven p orbitals, which aren't counted, often outweigh it.", "The isomer shift is against Ir metal, from the density at the nucleus by a straight line that is fitted to the measured shifts of 7 sites. So few sites make the known error itself unsure, and five of them are complex ions, which we calculated in salts of our own choice."]}, "run_times": {"this_property": ["r²SCAN single point with electric field gradients (16 atoms, 864 k-points, spin-polarised): 57 s on 16 vCPUs (Intel Xeon).", "r²SCAN single point with electric field gradients on a coarser k-mesh as a check (16 atoms, 384 k-points, spin-polarised): 93 s on 16 vCPUs (Intel Xeon).", "r²SCAN single point (16 atoms, 384 k-points, spin-polarised): 36 s on 16 vCPUs (AMD EPYC).", "Together these used 50 vCPU-minutes."]}}